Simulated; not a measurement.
{"formula": "SrGa2O4", "space_group": "P2_1", "property": "point defect", "of": {"defect": "V on Ga's site", "site": ["Ga", "2a", 0.2239, 0.6726, 0.7159]}, "method": {"name": "r²SCAN supercell at one k-point, searched from several starting structures in PBEsol, relaxed in VASP, given its energies by single points in our DFT code, corrected for its size, and set against HSE06's band edges", "program": "VASP 6.6.1 for the supercells' structures, with our DFT code for their energies, our DFT code for the band edges and the permittivity, and pydefect 0.10.1 for the correction", "known_error": "Twenty-nine levels of Ti to Cu, nearly all in tetrahedral semiconductors, were 0.2 eV from measured ones on average, but both in gaps of over 3.5 eV were 0.8 too high; formation energies were 0.5 eV off for Schottky and Frenkel pairs, nearly all in halides, and a like calculation of neutral oxygen vacancies was 0.8 eV off. All those tests but the oxygen vacancies' had VASP's energies for the supercells, and not our DFT code's. The cells weren't relaxed again in our DFT code, which would usually change the energies only slightly. A capture's relaxation and emission peak are more sensitive to that."}, "notes": ["The remaining notes are on the crystal's structure and ground state.", "The gap in r²SCAN is typically 20 to 30% too narrow, by our tests."], "caution": "Some of these results are doubtful; see the notes after them.", "structure": {"cell": {"a": 5.316, "b": 8.984, "c": 8.496, "beta": 93.77}, "sites": [["Sr", "2a", 0.1964, 0, 0.0361], ["Sr", "2a", 0.2459, 0.008, 0.49], ["Ga", "2a", 0.1927, 0.6756, 0.3242], ["Ga", "2a", 0.2239, 0.6726, 0.7159], ["Ga", "2a", 0.2694, 0.3449, 0.2024], ["Ga", "2a", 0.2942, 0.333, 0.8094], ["O", "2a", 0.0627, 0.7931, 0.852], ["O", "2a", 0.0894, 0.4841, 0.7298], ["O", "2a", 0.0961, 0.7361, 0.5201], ["O", "2a", 0.1165, 0.1568, 0.7898], ["O", "2a", 0.3419, 0.4925, 0.3469], ["O", "2a", 0.3694, 0.4075, 0.0103], ["O", "2a", 0.3944, 0.8293, 0.2699], ["O", "2a", 0.4293, 0.1685, 0.2643]], "relaxed_in": "r²SCAN", "starting_structure": "a guess, made by putting other elements into another crystal's structure, and relaxing or resizing it with learned potentials"}, "values": {"host_band_gap_eV": 4.81, "stable_charges": [2, 1, 0], "further_charges_may_be_stable": true, "transition_levels": [{"charges": "+2/+1", "above_valence_band_eV": 2.66, "below_conduction_band_eV": 2.15}, {"charges": "+1/0", "above_valence_band_eV": 3.83, "below_conduction_band_eV": 0.97}], "formation_energy_with_fermi_level_at_valence_band_top_eV": {"+2": -5.32, "+1": -2.67, "0": 1.17}, "formation_energy_with_fermi_level_in_mid_gap_eV": -0.52, "growth_for_these_energies": {"favours_the_defect": "most", "chemical_potentials_from_elements_at_0_K_eV": {"V": -1.64, "Ga": 0.0}, "in_equilibrium_with": ["solid GaO from our own calculations", "solid Sr₃V₂O₈ from the Materials Project"]}, "unpaired_electrons": {"+2": 0, "+1": 1, "0": 2}, "capture_of_a_carrier": {"charge_before": 1, "captures": "hole", "zero_phonon_line_eV": 2.66, "relaxation_energy_eV": 1.13, "mean_phonon_energy_meV": 82, "huang_rhys_factor": 13.7, "classical_barrier_to_nonradiative_capture_eV": 0.51, "emission_peak_if_radiative_eV": 1.53, "emission_width_at_300_K_eV": 0.75}}, "ground_state": {"method": "r²SCAN", "program": "our DFT code", "energy_above_hull_meV_per_atom": 7, "magnetic_order": "none"}, "notes_on_the_results": {"notes": ["Charges from +2 to 0 were calculated, in a supercell of 56 atoms whose images lie 9.7 Å apart. There, at one mean-value k-point, away from Γ, VASP relaxed 17 defect structures with PBEsol, and then, with r²SCAN, the best at each charge that the defect held. A relaxation stops, often at its first step in the second functional, once it is predicted to gain under 4 meV more in the first or 8 meV in the second, and that gain is counted. One that runs out of steps may have up to 50 meV left. The size correction (after Kumagai and Oba) uses a static permittivity of 7.8 to 11.1 by axis. Of three sites it is on the one that is lowest at a charge of +2, by 0.03 and 0.05 eV in PBEsol. Its other charges were started only there, and on another site its levels may differ. Of the four sites that Ga has, only three were calculated.", "Aligned by the mean electrostatic potential, HSE06's valence-band top lies 0.77 eV below r²SCAN's, and its conduction-band bottom 0.34 eV above r²SCAN's, whose gap is 3.70 eV with the supercell's settings. Unless it is said below, a deep level stays put while those edges move, so its depth changes by that edge's shift.", "The formation energies and levels are from single points in our DFT code with r²SCAN, at the same k-point, on the structures that VASP relaxed: the perfect cell's and the defect's at charges of +2, +1 and 0. The elements' energies are our DFT code's too, as the chemical potentials are. The structures, the spins, the orbitals that decide which states count and the relaxation that follows a capture are VASP's. So are r²SCAN's own gap and band edges above, and the energy by which the perfect crystal traps a carrier, which therefore compares only roughly with the energies here.", "At a charge of +2, it has 4 O at 1.73 Å, where Ga had 4 O at 1.84 Å. At a charge of +1, with one unpaired electron and 93% of the atoms' spin on one V, it has 4 O at 1.80 Å, where Ga had 4 O at 1.84 Å. At a charge of 0, with two unpaired electrons and 96% of the atoms' spin on one V, it has 4 O at 1.90 Å, where Ga had 4 O at 1.84 Å.", "At a charge of +1 the defect can capture a hole from the valence-band top, which frees 2.66 eV. The atoms then move, by 2.0 amu^½ Å in mass-weighted distance, and give 1.13 eV to phonons, so the emission peaks at 1.53 eV. Of that relaxation, 0.41 eV is the correction for the cell's size, mostly for the ions' polarisation beyond it. The motion and its forces are only those within the cell. By the forces that set off that motion, the phonons' mean energy is 82 meV, and so the Huang–Rhys factor is 14. That makes the band 0.72 eV wide at half its height in the cold, and 0.75 eV at 300 K. The two states' parabolas cross 0.51 eV up, which is the classical barrier to capture without light. Any error in HSE06's gap passes into these energies. Stiff modes rule the phonons' mean energy, so the Huang–Rhys factor is a lower bound. This isn't the light of a transition within V's own d or f shells, which wasn't calculated. The hole is taken from its band's edge, though by this method it first traps itself in this crystal, by 1.02 eV, which would lower the zero-phonon line by as much. In our tests in GaN, this method's emission peaks were 0.15 to 0.9 eV too low.", "Where V has a partly filled d or f shell, its levels are less sure, since r²SCAN misplaces such a shell. No run was made at a negative charge, since the search stops where PBEsol shows no level of the defect's own for more electrons, so such a state isn't ruled out.", "O₂ is taken as no richer than at 1000 K and 1 bar, and all else is at 0 K. With the Fermi level less than 2.67 eV above the valence-band top its energy is below zero, so it would form until it had pushed the Fermi level back.", "Only the nearest neighbours are listed, so longer bonds may be left out. HSE06 often makes so wide a gap too narrow, by a few tenths of an eV or, in the widest, by over 2 eV, so levels may lie further from one edge or both than is given, and one just inside the true gap may be missed. The edges' error also passes into the formation energies of charged states, and of those with a shallow or localised carrier.", "The remaining notes are on the crystal's structure and ground state.", "The crystal lies 7 meV per atom above another structure of this formula, one from the Materials Project in space group P2_1/c."]}, "run_times": {"this_property": ["Our DFT code, r²SCAN single point (28 atoms, 24 k-points): 35 s on 4 vCPUs (Intel Xeon).", "Our DFT code, HSE06 single point (28 atoms, 16 k-points): 3.2 min on 16 vCPUs (Intel Xeon).", "Our DFT code, r²SCAN single point with band energies (28 atoms, 54 k-points, bands at 4 k-points): 11 s on 16 vCPUs (AMD EPYC).", "Our DFT code, r²SCAN DFPT Γ-point phonons, permittivity and Born charges with their ground state (28 atoms, 24 k-points, further k-points of its own for the field's response): 6.7 min on 16 vCPUs (Intel Xeon).", "pydefect, finite-size charge corrections, 14 runs: 1 to 3 s each on 4 vCPUs, summing to 27 s.", "Our DFT code, r²SCAN single point, 4 runs (56 atoms, 1 k-point): from 31 s (charged cell) to 77 s (spin-polarised, charged cell) on 4 vCPUs (Intel Xeon), summing to 2.9 min.", "Its runs, timed or not, include those on the perfect crystal, and any on an element, but not those behind its hull of competing phases."]}}